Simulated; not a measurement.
{"material": "amorphous As₃₄Ge₂₉Te₃₇", "family": "selector and phase-change alloys", "design": {"base": "Ge", "second": "Te", "second_percent": 37, "third": "As", "third_percent": 34, "fourth": null, "fourth_percent": 0}, "nominal_atomic_percent": {"As": 34.0, "Ge": 29.0, "Te": 37.0}, "method": "One cell of this glass, which learned potentials quenched from the melt and DFT then relaxed. One cell's values scatter about the glass's. The melts were cooled under a load, which was chosen to bring six trial glasses near their measured densities. So fast a quench leaves more disorder than a real glass has, and the composition may really crystallise or unmix. VASP then calculated the cells in r²SCAN+rVV10 at one k-point, without spin. A cell counts as relaxed if no force is over 0.15 eV/Å. A learned potential proposes how the ions follow a strain or a field, and directions in which it slides are pinned. That can leave one cell's modulus a fifth too high. The moduli are Voigt's averages, an upper bound. Neighbours are counted within 0.4 Å of the sum of their covalent radii but not across four-membered rings, and their means are over the atoms. The mean bond length averages each kind of bond's median. The formation energy is from the elements' crystals and molecules, whose runs had their own cutoff and k-meshes, with no correction. The electrons' responses are plain r²SCAN's. The spectrum is of independent electrons on a finer mesh, with the empty bands raised by HSE06's shift. Tauc's line is fitted where α is 100,000 to 400,000 per cm. The index is at 1550 nm, from that spectrum alone. The index leaves out the defects' absorption, below the Tauc gap or under 0.25 eV in r²SCAN. A nearly gapless cell's index can be a fifth from the others'.", "check_against_measurements": {"summary": "Against measurements on chalcogenide films and glasses, this method's mean error, and its root-mean-square error in a change, were: density 3% low and 4% (32 cases, and 1 with no value); Young's modulus 14% low and 20% (32 cases); index 7% high and 11% (18 cases); dielectric constant κ 4% high and 24% (8 cases, and 2 with no value); Tauc gap 22% low and 29% (27 cases). Over amorphous materials of all sorts, they were 1% high and 2% for 50 bond lengths, and 1% high and 13% for 53 coordination numbers. Between like materials the Tauc gap did no better than predicting no change. There were too few cases to judge dielectric constant κ. No formation energy or thermal conductivity was compared.", "properties": {"density": {"bar": "met", "least_change_taken_as_resolved": "10%"}, "Young's modulus": {"bar": "missed, with an error in a change of 20%, against a bar of 13% and 44% for predicting no change", "least_change_taken_as_resolved": "22%"}, "refractive index": {"bar": "missed, with an error in a change of 11%, against a bar of 3.5% and 22% for predicting no change", "least_change_taken_as_resolved": "13%"}, "mean bond length": {"bar": "missed, with an error in a change of 2.7% among films, against a bar of 2% and 22% for predicting no change", "least_change_taken_as_resolved": "4%"}, "mean coordination number": {"bar": "missed, with an error in a change of 13% (15% among films), against a bar of 10% and 69% for predicting no change", "least_change_taken_as_resolved": "17%"}}, "failed": {"Tauc gap, between like materials": "an error in a change of 29%, against a bar of 9% and 24% for predicting no change"}}, "atoms_in_the_cell": {"As": 34, "Ge": 29, "Te": 37}, "density_g_per_cm3": 5.268, "youngs_modulus_gpa": 32.771, "mean_coordination": 3.0, "mean_bond_length_angstrom": 2.593, "formation_energy_ev_per_atom": 0.092, "bulk_modulus_gpa": 23.601, "shear_modulus_gpa": 12.916, "failures": [], "structure_from_the_learned_potential": {"cubic_cell_side_angstrom": 14.38, "positions_angstrom": {"As": [[8.793, 10.33, 9.027], [1.698, 12.595, 9.638], [11.485, 3.15, 10.474], [1.954, 10.335, 11.933], [6.639, 13.549, 7.157], [1.615, 2.91, 3.075], [3.814, 0.978, 1.421], [0.04, 8.581, 3.011], [1.325, 0.98, 1.525], [12.564, 10.165, 13.186], [8.281, 14.317, 8.841], [12.027, 2.114, 8.301], [5.172, 7.888, 12.788], [13.038, 6.834, 4.199], [5.839, 8.43, 0.765], [12.868, 5.094, 2.378], [10.49, 9.999, 11.801], [4.043, 11.028, 6.734], [1.397, 7.367, 6.991], [3.001, 7.558, 5.114], [5.599, 11.708, 8.528], [4.676, 7.797, 9.128], [11.024, 9.327, 9.404], [1.728, 9.654, 4.516], [4.088, 3.041, 2.728], [10.703, 7.253, 4.964], [3.859, 5.473, 9.294], [14.343, 5.657, 6.01], [1.014, 0.13, 8.228], [4.118, 13.094, 10.048], [0.3, 9.592, 6.547], [2.902, 13.712, 4.906], [9.899, 12.501, 9.465], [6.059, 9.751, 11.397]], "Ge": [[6.06, 4.588, 8.617], [5.797, 3.393, 6.373], [1.287, 13.403, 3.064], [7.769, 12.79, 4.829], [4.172, 11.291, 11.734], [4.826, 13.958, 3.388], [9.828, 1.391, 7.502], [11.561, 11.204, 0.93], [9.661, 2.277, 13.932], [8.195, 9.296, 0.374], [3.858, 1.55, 13.349], [9.8, 4.704, 9.476], [1.972, 10.714, 8.016], [13.357, 10.782, 2.623], [4.044, 4.833, 1.05], [7.907, 13.705, 1.017], [1.316, 6.82, 13.628], [4.536, 8.635, 6.747], [10.132, 0.503, 1.217], [10.561, 7.035, 10.185], [7.072, 10.945, 13.306], [10.452, 5.299, 1.898], [10.448, 1.876, 3.259], [1.262, 4.834, 12.004], [13.04, 14.363, 8.943], [8.536, 10.53, 6.508], [3.468, 9.742, 1.314], [0.266, 1.345, 11.84], [2.894, 8.699, 13.452]], "Te": [[12.47, 5.886, 7.805], [1.68, 1.596, 5.327], [5.672, 11.496, 3.513], [10.311, 4.779, 13.738], [9.078, 3.843, 7.051], [7.5, 4.727, 10.822], [12.795, 2.913, 3.804], [10.973, 9.761, 5.625], [12.358, 13.716, 0.627], [1.057, 11.545, 1.126], [2.046, 6.352, 1.75], [9.912, 7.763, 2.428], [7.038, 8.315, 5.849], [6.337, 5.993, 1.545], [9.377, 7.703, 12.452], [6.888, 0.953, 4.003], [10.495, 0.187, 5.276], [2.114, 14.117, 12.679], [8.72, 3.824, 3.171], [1.26, 2.369, 9.649], [13.127, 6.685, 10.625], [7.393, 6.95, 8.43], [4.721, 11.926, 14.302], [7.06, 2.177, 0.089], [14.164, 3.214, 13.562], [8.661, 12.921, 12.853], [12.868, 13.856, 11.467], [13.103, 7.582, 13.72], [3.832, 4.214, 12.846], [6.05, 0.873, 12.201], [2.03, 8.749, 9.825], [11.92, 12.36, 7.743], [9.628, 1.554, 11.438], [4.942, 1.156, 7.615], [9.125, 11.267, 2.112], [13.571, 12.656, 4.441], [3.16, 4.34, 7.012]]}}, "structure_relaxed_by_dft": {"cubic_cell_side_angstrom": 14.35, "positions_angstrom": {"As": [[8.771, 10.243, 9.11], [1.638, 12.506, 9.659], [11.559, 3.112, 10.385], [1.854, 10.237, 11.889], [6.606, 13.526, 7.152], [1.687, 2.935, 3.147], [3.762, 1.006, 1.238], [0.071, 8.499, 3.046], [1.291, 1.077, 1.524], [12.622, 10.161, 13.253], [8.313, 14.227, 8.812], [12.038, 2.093, 8.191], [5.185, 7.897, 12.783], [13.009, 6.758, 4.256], [5.768, 8.455, 0.814], [12.897, 5.068, 2.374], [10.489, 10.074, 11.979], [4.077, 10.981, 6.783], [1.363, 7.245, 7.028], [3.007, 7.483, 5.208], [5.563, 11.732, 8.59], [4.738, 7.68, 9.179], [11.015, 9.268, 9.664], [1.721, 9.598, 4.559], [4.165, 2.987, 2.694], [10.582, 7.215, 4.833], [3.851, 5.351, 9.214], [14.242, 5.522, 6.062], [1.021, 0.023, 8.154], [4.016, 13.116, 10.052], [0.276, 9.492, 6.561], [2.943, 13.541, 4.798], [9.908, 12.4, 9.415], [5.97, 9.77, 11.288]], "Ge": [[6.132, 4.558, 8.566], [6.015, 3.367, 6.301], [1.279, 13.378, 2.985], [7.723, 12.728, 4.849], [4.052, 11.264, 11.69], [4.799, 13.843, 3.191], [9.835, 1.334, 7.418], [11.494, 11.13, 1.008], [9.568, 2.318, 13.767], [7.926, 9.541, 0.309], [3.498, 1.804, 13.171], [10.054, 4.802, 9.291], [1.985, 10.618, 8.03], [13.258, 10.641, 2.731], [4.142, 4.874, 1.076], [7.768, 13.843, 0.909], [1.356, 6.799, 13.692], [4.608, 8.582, 6.795], [10.053, 0.572, 1.155], [10.542, 7.02, 10.572], [6.917, 11.1, 13.115], [10.489, 5.261, 1.785], [10.405, 1.875, 3.244], [1.345, 4.902, 12.007], [12.993, 14.289, 8.843], [8.433, 10.453, 6.576], [3.384, 9.863, 1.384], [0.28, 1.151, 11.85], [2.893, 8.712, 13.498]], "Te": [[12.392, 6.075, 7.927], [1.716, 1.44, 5.301], [5.67, 11.369, 3.534], [10.545, 4.716, 13.592], [9.081, 3.784, 6.938], [7.657, 4.819, 10.703], [12.768, 2.891, 3.791], [10.87, 9.713, 5.525], [12.268, 13.644, 0.697], [0.941, 11.474, 1.096], [2.106, 6.314, 1.861], [9.991, 7.759, 2.314], [6.998, 8.235, 5.72], [6.409, 6.085, 1.683], [9.271, 7.897, 13.002], [6.886, 0.858, 3.881], [10.543, 0.101, 5.212], [2.032, 13.879, 12.852], [8.703, 3.86, 3.053], [1.357, 2.155, 9.661], [13.178, 6.753, 10.799], [7.491, 6.872, 8.453], [4.62, 11.99, 14.23], [6.935, 2.229, 14.306], [14.265, 3.158, 13.491], [8.552, 13.011, 12.697], [12.713, 13.78, 11.368], [13.095, 7.574, 13.76], [3.994, 4.684, 12.806], [5.783, 1.085, 12.025], [2.075, 8.622, 9.812], [11.879, 12.26, 7.645], [9.514, 1.677, 11.229], [4.997, 1.212, 7.548], [8.97, 11.292, 2.062], [13.618, 12.579, 4.461], [3.274, 4.352, 6.864]]}}, "run_times": ["melt and quench on a learned NEP in LAMMPS, and an anneal on PET-MAD-S 1.6, 6 runs (100 atoms): 1,031 to 1,381 s each on 4 vCPUs (AMD EPYC).", "r²SCAN+rVV10 relaxation in VASP, 6 runs (100 atoms): 283 to 1,254 s each on 16 vCPUs (AMD EPYC, Intel Xeon).", "r²SCAN response to a field in VASP, with no result: 87 s on 16 vCPUs (AMD EPYC).", "r²SCAN+rVV10 elastic constants in VASP, 6 runs (100 atoms): 584 to 1,322 s each on 16 vCPUs (AMD EPYC, Intel Xeon).", "HSE06 levels in VASP, 4 runs (100 atoms): 204 to 287 s each on 16 vCPUs (AMD EPYC, Intel Xeon).", "r²SCAN optical spectrum in VASP, 4 runs (100 atoms): 515 to 742 s each on 16 vCPUs (AMD EPYC, Intel Xeon).", "r²SCAN response to a field in VASP, 3 runs (100 atoms): 2,438 to 4,072 s each on 16 vCPUs (AMD EPYC).", "r²SCAN+rVV10 force constants in VASP, 3 runs (100 atoms): 441 to 847 s each on 16 vCPUs (AMD EPYC, Intel Xeon)."]}